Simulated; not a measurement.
{"formula": "TlIn2WF8", "space_group": "C2/m", "property": "a calculation that gave no result", "of": {"calculation": "magnetocrystalline anisotropy", "settings": {"functional": "r2SCAN", "self-consistent": false}}, "method": {"name": "magnetocrystalline anisotropy, for the crystal as relaxed in r²SCAN+U (U = 3 eV on W)", "program": "dft"}, "notes": ["The remaining notes are on the crystal's structure and ground state.", "The gap in r²SCAN+U may be too narrow, but a U on Mo or W can also open a gap in a crystal that is really a metal.", "The magnetic orders were compared without spin–orbit coupling, which is strong on W, and can change which is lowest.", "r²SCAN+U can choose the wrong magnetic order, or give one to a crystal that really has none."], "caution": "The crystal's structure or ground state is in some doubt; see the notes after the results.", "structure": {"cell": {"a": 7.982, "b": 7.874, "c": 6.98, "beta": 99.96}, "sites": [["Tl", "2a", 0, 0, 0], ["In", "4i", 0.49, 0, 0.7336], ["W", "2c", 0, 0, 0.5], ["F", "4g", 0, 0.3432, 0], ["F", "4i", 0.2109, 0, 0.7146], ["F", "8j", 0.104, 0.1753, 0.3621]], "relaxed_in": "r²SCAN+U (U = 3 eV on W)", "starting_structure": "a calculated one from the Alexandria database"}, "ground_state": {"method": "r²SCAN+U", "program": "dft", "energy_above_hull_meV_per_atom": 184, "magnetic_order": "antiferromagnetic"}, "notes_on_the_results": {"notes": ["The anisotropy is not settled, since r²SCAN loses the gap that the crystal has in its ground state; and since the spins' response to spin–orbit coupling could not be solved in second variation. The finest k-mesh has 100 points, with a smearing of 0.1 eV.", "The remaining notes are on the crystal's structure and ground state.", "The crystal's relaxation began in space group P-1 with 12 atoms in the primitive cell, and ended within 0.03 Å of the higher symmetry of space group C2/m.", "The lowest calculated mixture of competing phases rests on the fitted energy of W, with which that metal's compounds are usually off by 0.1 eV for each of its atoms, and seldom by over 0.3. Alloys and other metal-rich compounds of W are left out in r²SCAN+U, and one of them might lower the mixture."]}, "run_times": {"this_calculation": ["r²SCAN single point with force-theorem magnetic anisotropy, stopped by an error (24 atoms, 48 k-points, spin-polarised): 2.1 min on 16 vCPUs (Intel Xeon).", "r²SCAN single point, 2 runs (24 atoms, spin-polarised): 68 s (48 k-points) and 2.6 min (100 k-points) on 16 vCPUs (Intel Xeon).", "pymatgen, Ewald sums of magnetic dipoles: 2 s on 4 vCPUs (AMD EPYC).", "Together these used 94 vCPU-minutes."]}}